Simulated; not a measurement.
{"formula": "Y3Fe2Ge7", "space_group": "Cmmm", "property": "altermagnetism and spin splitting", "method": {"name": "r²SCAN", "program": "dft", "known_error": "Its classing of a given order agreed with a second analysis for all 137 antiferromagnets in our tests, so it is as sure as the calculated order and structure."}, "notes": ["In the calculated order, spins are opposed in half of the Fe–Fe pairs at 4.21 Å and in all at 5.95 Å. The real crystal's pattern can be another.", "The remaining notes are on the crystal's structure and ground state.", "r²SCAN puts the magnetic metals Cr, Fe and Co too low in energy beside many of their compounds, so one that has been made can seem unstable, most of all where that element is among its competing phases.", "r²SCAN can give a metal moments that are too large, or that the real one lacks, and can choose the wrong order."], "structure": {"cell": {"a": 4.212, "b": 25.172, "c": 4.199}, "sites": [["Y", "2a", 0, 0, 0], ["Y", "4j", 0, 0.3155, 0.5], ["Fe", "4i", 0, 0.1276, 0], ["Ge", "2c", 0.5, 0, 0.5], ["Ge", "4i", 0, 0.2195, 0], ["Ge", "4i", 0, 0.4102, 0], ["Ge", "4j", 0, 0.0893, 0.5]], "relaxed_in": "r²SCAN", "starting_structure": "a calculated one from the Alexandria database"}, "values": {"is_altermagnet": false, "largest_spin_moment_within_a_sphere_μB": 1.56}, "ground_state": {"method": "r²SCAN", "program": "dft", "energy_above_hull_meV_per_atom": 60, "magnetic_order": "antiferromagnetic"}, "notes_on_the_results": {"notes": ["It isn't an altermagnet, since a translation takes one spin's atoms to the other's, which makes the two spins' bands the same at every k-point. None of the orders that were searched is one."]}}